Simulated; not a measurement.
{"formula": "In2RuI8", "space_group": "C2/m", "property": "pair of antisites", "of": {"defect": "In and Ru on each other's sites", "charge": 0}, "method": {"name": "r²SCAN+rVV10 supercell, relaxed in a fixed cell", "program": "dft", "known_error": "It wasn't checked against measurement; in our tests larger cells changed it by up to 0.52 eV, and may change it by more where the two atoms aren't neighbours or leave their sites."}, "notes": ["Only the neutral defect was calculated, though in a crystal with a gap a charged one may cost less.", "The values leave out spin–orbit coupling.", "The remaining notes are on the crystal's structure and ground state.", "The gap of a halide in r²SCAN+rVV10 is typically 25 to 35% too narrow, by our tests."], "caution": "The crystal's structure or ground state is in some doubt; see the notes after the results.", "values": {"energy_to_exchange_two_nearby_atoms_eV": null}, "structure": {"cell": {"a": 14.9, "b": 8.087, "c": 7.114, "beta": 90.18}, "sites": [["In", "4i", 0.1561, 0, 0.5561], ["Ru", "2a", 0, 0, 0], ["I", "4i", 0.1631, 0, 0.1681], ["I", "4i", 0.3311, 0, 0.6616], ["I", "8j", 0.0616, 0.2367, 0.7652]], "relaxed_in": "r²SCAN+rVV10", "starting_structure": "a calculated one from the Alexandria database"}, "ground_state": {"method": "r²SCAN+rVV10", "program": "dft", "energy_above_hull_meV_per_atom": 48, "magnetic_order": "none"}, "notes_on_the_results": {"notes": ["Its energy isn't settled. Of the 46 atoms over 5.2 Å away, it moves 32 by more than the 0.5 Å that is allowed. The largest such move is In's 1.22 Å, so the supercell may be too small for it, or the crystal unstable. The crystal itself has a lower form, into which the defect lets it relax. With both atoms back on their own sites, the supercell of 66 atoms relaxes to 47 meV per atom under the crystal, or 3.10 eV in all. There In has moved furthest, by 1.20 Å, and to within 0.1 Å the space group is P-1. In a supercell of 66 atoms that repeats every 14.2 Å, the calculation gave 0.55 eV for the exchange of In–Ru (3.93 Å). The swap is set against the supercell relaxed without it, which lies 3.10 eV under the undistorted crystal. A lone swap's energy in this crystal may be very different, so nothing here counts as a value. A learned potential (PET-OMat) gave DFT its first guess.", "The remaining notes are on the crystal's structure and ground state.", "The crystal's relaxation moved far from the starting structure."]}, "run_times": {"this_property": ["The learned potential PET-OMat, relaxations of a supercell with an antisite pair (66 atoms, 1 defect position): 58 s on 16 vCPUs (Intel Xeon).", "r²SCAN+rVV10 relaxation in a fixed cell, 2 runs (66 atoms, 3 k-points): 90 s (9 steps) and 95 s (12 steps) on 16 vCPUs (AMD EPYC).", "r²SCAN+rVV10 single point, 4 runs (66 atoms): from 39 s (3 k-points, spin-polarised) to 79 s (8 k-points) on 16 vCPUs, summing to 4.2 min.", "r²SCAN+rVV10 single point, 2 runs (11 atoms): 15 s (18 k-points) and 23 s (48 k-points) on 4 vCPUs (Intel Xeon).", "Together these used 2.2 vCPU-hours.", "Its runs, timed or not, include those on the perfect crystal."]}}